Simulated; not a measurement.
{"formula": "GdOF", "space_group": "R-3m", "property": "orbital make-up of the electronic states", "method": {"name": "r²SCAN, with Löwdin's projections of the states", "program": "our DFT code", "known_error": "In our tests on 61 crystals, our DFT code and VASP agreed within 0.05 eV on a centre and 1 point on a share nine times in ten, but another choice of orbitals often changes a share by 10 to 60% of itself, and typically moves a centre by 0.1 eV, or by 0.3 for an early metal's d and 0.7 for a metal's p."}, "notes": ["Our DFT code projects the states on free atoms' orbitals, made orthogonal by Löwdin's method, and our own script averages over energy, so counts and shares are approximate.", "A shell's centre is the mean energy of the middle 80% of its filled states, over all its element's atoms, and its marks are the means around their 10% and 90% points. Its count includes its share of the bonds, so a formally empty shell has one too.", "What a shell has below the lowest energy that is counted, as in the 2s bands of N, O and F, is left out, so its count can be short.", "r²SCAN puts Gd's filled 4f states about 3 eV too high, and its empty ones too low.", "Energies are from the valence-band top, and states are counted down to −12 eV. A shell may have gaps between its marks, so its centre is a mean and needn't be a level. Weight in a distant band can pull a mark far out, and the centre too.", "The shares of the highest filled and the lowest empty state are means over any states that are degenerate with them. Those within 0.3 eV can differ, since a flatter band nearby can outweigh that state.", "The rest of the states lies in shells that aren't named, such as most elements' outer s, or in no orbital, as between the atoms. Most metals' empty p shells aren't projected on, so their neighbours' counts and shares take in part of that weight.", "The d shell of Gd is wide enough to take in part of the neighbours' states, so its weight in the filled states can be too high.", "These states are calculated without spin–orbit coupling, which would split Gd 4f.", "The remaining notes are on the crystal's structure and ground state.", "The gap in r²SCAN is typically 20 to 30% too narrow, by our tests.", "r²SCAN can choose the wrong magnetic order, or give one to a crystal that really has none."], "structure": {"cell": {"a": 3.861, "c": 19.27}, "sites": [["Gd", "6c", 0, 0, 0.2415], ["O", "6c", 0, 0, 0.1218], ["F", "6c", 0, 0, 0.3699]], "relaxed_in": "r²SCAN", "starting_structure": "a calculated one from the Materials Project"}, "values": {"filled_shells": {"Gd 5d": {"electrons_per_atom": 1.1, "centre_eV": -2.49, "lower_mark_eV": -4.6, "upper_mark_eV": -0.6}, "Gd 4f": {"electrons_per_atom": 7.1, "centre_eV": -1.96, "lower_mark_eV": -2.3, "upper_mark_eV": -1.3}, "O 2p": {"electrons_per_atom": 4.9, "centre_eV": -1.19, "lower_mark_eV": -2.6, "upper_mark_eV": -0.3}, "F 2p": {"electrons_per_atom": 5.6, "centre_eV": -3.91, "lower_mark_eV": -4.6, "upper_mark_eV": -2.4}}, "shares_within_0.3_eV_of_the_valence_band_top_percent": {"O 2p": 80, "Gd 4f": 9, "Gd 5d": 4, "F 2p": 3, "the rest": 3}, "shares_within_0.3_eV_of_the_conduction_band_bottom_percent": {"Gd 4f": 91, "Gd 5d": 6, "O 2p": 1, "the rest": 1}, "shares_of_the_highest_filled_state_percent": {"O 2p": 90, "Gd 4f": 4, "Gd 5d": 2, "the rest": 3}, "shares_of_the_lowest_empty_state_percent": {"Gd 4f": 62, "Gd 5d": 32, "O 2p": 4, "F 2p": 1, "the rest": 2}}, "ground_state": {"method": "r²SCAN", "program": "our DFT code", "energy_above_hull_meV_per_atom": 0, "magnetic_order": "antiferromagnetic"}, "run_times": {"this_property": ["Our DFT code, r²SCAN single point with density of states (6 atoms, 8×8×8 k-mesh, 17×17×17 k-mesh for the density of states, spin-polarised): 29 s on 16 vCPUs (AMD EPYC)."]}}